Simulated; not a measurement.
{"formula": "FrBrCl3", "space_group": "P1", "property": "relaxed structure and formation energy", "method": {"name": "r²SCAN+rVV10", "program": "dft", "known_error": "On compounds with a large volume per atom in our tests, it missed measured formation enthalpies by 0.06 eV per atom and volumes by 1.7% on average."}, "notes": ["A learned potential took the relaxation's first steps, and DFT finished it. No distortion of lower symmetry was looked for, except any that an order of spins or orbitals brings, so the crystal may be unstable against one.", "The values with spin–orbit coupling rest on a further run, with no atom moved. All the others leave it out.", "The hull is built from a list of measured and predicted phases of these elements, in the same method. Most of those were relaxed by a learned potential and then loosely by DFT, which in a few left the potential's cell as it was.", "A label such as Fr1 counts that element's sites, in the structure's order.", "The formation energy is relative to bcc Fr (a calculated form, as the solid has never been made), solid Br₂ and Cl₂ molecules.", "Our list of phases has no other structure of this formula, so none was compared.", "Nearly all the compounds of Fr from which the hull is built are copies of like elements' compounds, so a missing competing phase is likelier than usual.", "Francium has no stable isotope, so this crystal is radioactive.", "The gap of a halide in r²SCAN+rVV10 is typically 25 to 35% too narrow, by our tests."], "structure": {"cell": {"a": 5.451, "b": 7.295, "c": 9.28, "alpha": 83.1, "beta": 91.35, "gamma": 75.03}, "sites": [["Fr", "1a", 0, 0, 0], ["Fr", "1a", 0.4852, 0.5966, 0.518], ["Br", "1a", 0.2244, 0.2987, 0.2644], ["Br", "1a", 0.4963, 0.0795, 0.6776], ["Cl", "1a", 0.1101, 0.3118, 0.6926], ["Cl", "1a", 0.5027, 0.9864, 0.247], ["Cl", "1a", 0.4959, 0.4764, 0.0458], ["Cl", "1a", 0.6869, 0.6148, 0.8961], ["Cl", "1a", 0.9013, 0.8327, 0.6717], ["Cl", "1a", 0.9652, 0.6147, 0.2754]], "relaxed_in": "r²SCAN+rVV10", "before_relaxation": {"source": "a guess, made by putting other elements into another crystal's structure, with its cell estimated from like compounds, by learned potentials and a fit to DFT's volumes", "space_group": "P1", "cell": {"a": 5.566, "b": 7.426, "c": 9.443, "alpha": 82.08, "beta": 89.47, "gamma": 74.94}, "sites": [["Fr", "1a", 0, 0, 0], ["Fr", "1a", 0.4982, 0.6209, 0.5241], ["Br", "1a", 0.2332, 0.3005, 0.2653], ["Br", "1a", 0.5165, 0.1012, 0.6808], ["Cl", "1a", 0.1373, 0.3281, 0.7068], ["Cl", "1a", 0.4873, 0.9869, 0.231], ["Cl", "1a", 0.5163, 0.4861, 0.047], ["Cl", "1a", 0.7, 0.6347, 0.895], ["Cl", "1a", 0.9178, 0.8537, 0.6673], ["Cl", "1a", 0.9971, 0.6186, 0.2909]]}}, "values": {"formation_energy_eV_per_atom": -1.06, "energy_above_hull_meV_per_atom": 28, "band_gap_eV": 2.62, "gap_is_direct": false, "least_direct_gap_eV": 2.71, "density_g_per_cm3": 3.85, "volume_Å3_per_atom": 35.34, "magnetic_order": "none", "formation_energy_with_spin_orbit_eV_per_atom": -1.06, "band_gap_with_spin_orbit_eV": 2.56, "least_direct_gap_with_spin_orbit_eV": 2.64, "dimensions_of_bonding": 3, "is_polar": true, "nearest_neighbours_Å": {"Cl–Cl": 2.08, "Br–Cl": 2.36, "Fr–Cl": 3.5}, "neighbours": {"Fr1": "10 Cl at 3.50 to 4.35 Å and 3 Br (1 at 3.85, 1 at 3.90 and 1 at 4.17 Å) [1 more Cl at 4.97 Å]", "Fr2": "8 Cl at 3.51 to 3.72 Å and 3 Br (2 at 3.87 and 1 at 4.00 Å)", "Br1": "2 Cl at 2.39 and 2.41 Å (177° apart) and 2 Fr at 3.85 and 3.87 Å", "Br2": "2 Cl at 2.36 and 2.47 Å (178° apart) and 4 Fr at 3.87 to 4.17 Å", "Cl1, Cl2, Cl5 and Cl6": "1 Br at 2.36 to 2.47 Å and 3 Fr at 3.50 to 3.72 Å", "Cl3": "1 Cl at 2.08 Å and 2 Fr at 3.91 and 4.04 Å", "Cl4": "1 Cl at 2.08 Å and 4 Fr at 3.68 to 4.35 Å"}, "lowest_mixture_of_other_formulas": [{"formula": "FrBrCl2", "space_group": "R-3m", "share_of_atoms": 0.8, "formation_energy_eV_per_atom": -1.308, "structure_is_by_analogy": true}, {"formula": "Cl2", "space_group": "Cmce", "share_of_atoms": 0.2, "formation_energy_eV_per_atom": -0.207, "structure_is_from": "the Materials Project"}], "energy_above_that_mixture_meV_per_atom": 28}, "notes_on_the_results": {"notes": ["No moments survive from a start with parallel spins.", "The band gap is indirect, from the zone-boundary point k = (0.5, 0.5, 0) to the zone-boundary point k = (0, 0.5, 0.5). The least direct gap lies at the zone-boundary point k = (0.5, 0, 0). Here k is in the reciprocal axes of the conventional cell."]}, "run_times": {"relaxation_and_ground_state": ["The learned potential PET-MAD, first guess at the structure, which DFT may not use (10 atoms): 9 s on 4 vCPUs (AMD EPYC).", "r²SCAN+rVV10 single point (10 atoms, 32 k-points, spin-polarised): 45 s on 16 vCPUs (Intel Xeon).", "r²SCAN+rVV10 single point (10 atoms, 24 k-points): 2.0 min on 4 vCPUs (Intel Xeon).", "r²SCAN+rVV10 relaxation, 2 runs (10 atoms): 65 s (120 k-points, 2 steps) and 3.3 min (32 k-points, 14 steps) on 16 vCPUs (Intel Xeon).", "r²SCAN+rVV10 single point with band energies, 2 runs (10 atoms, 32 k-points): 43 s (bands at 78 k-points) and 45 s (bands at 112 k-points) on 16 vCPUs (Intel Xeon).", "r²SCAN+rVV10+SOC single point with band energies (10 atoms, 24 k-points, bands at 13 k-points): 78 s on 16 vCPUs (Intel Xeon).", "Together these used 2.3 vCPU-hours."]}}